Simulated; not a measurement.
{"material": "amorphous Al₀.₇Ti₀.₃O₁N₀.₄₃ on GaN", "family": "amorphous insulators on GaN and silicon carbide", "design": {"channel": "GaN", "host": "Al", "guest": "Ti", "share": 0.3, "nitrogen": 0.3}, "what": "one cell of amorphous Al₀.₇Ti₀.₃O₁N₀.₄₃", "formula": "Al35Ti15N21O51", "method": "Quenched from the melt with the learned potential PET-MAD, which also gave the vibrations, and relaxed with its cell in r²SCAN (our DFT code). The gap with vibrations is from one snapshot, so its difference from the gap at rest is noisy. A gap is at Γ. It passes over one filled level for every 20 anions, and up to as many empty ones that are spread over fewer than ten atoms. The optical permittivity is from r²SCAN in VASP.", "check_against_measurements": {"summary": "Barriers for holes were compared with 18 photoemission values from three groups, mostly of simple oxides on GaN. A change of insulator within one group's values was 0.63 eV off, against 1.03 eV for predicting no change, but among the metal oxides alone it was hardly better than predicting no change. Barriers for electrons failed the same check (1.6 eV off, no better than no change), and oxynitrides, the interface's own dipole and the other properties are unchecked.", "properties": {"barrier for holes": {"bar": "missed, with an error in a change of 0.63 eV, where 0.5 was allowed and predicting no change gives 1.03", "least_change_taken_as_resolved": "0.65 eV"}}, "failed": {"barrier for electrons": "an error in a change of 1.63 eV, against a bar of 0.50 and 1.60 for predicting no change"}}, "known_limit": "Against 12 measured cases on GaN and SiC, ten of this method's conduction edges were within about 0.8 eV, as often high as low. MgO's was about 3 eV too low, and that of an oxide of Al and Ti 1.5 eV too high. So a change in the barrier for electrons between insulators was no better than predicting none.", "caveats": ["By our own rule, a cell is partly crystallised if its cations' strongest Bragg peak is over half a perfect crystal's. Glassy ones have 0.15 to 0.4 of it, and some lie between.", "The hybrid's gaps of these glasses can miss those of real films by about 2 eV either way. Silica's is 9.9 eV against a measured 8.9 (Afanas'ev and Stesmans, 2000), and MgO's barriers on GaN are 2.3 eV for holes and 0.1 for electrons, against a measured 1.2 and 2.8 (Supardan and colleagues, 2019)."], "quench_ps": 14.7, "partly_crystallised": false, "density_g_cm3": 3.19, "optical_permittivity_zz": 4.2, "gap_ev": {"r2scan": 3.074, "hse06": 4.165, "dielectric_dependent_pbe0": 4.771, "dielectric_dependent_pbe0_with_vibrations": 4.707}, "cations": {"Al": {"anions_around": 4.343, "median_bond_angstrom": 1.822}, "Ti": {"anions_around": 5.267, "median_bond_angstrom": 1.98}}, "largest_force_left_ev_angstrom": 0.031, "structure_from_learned_potential": {"lattice_angstrom": [[11.316, 0.0, 0.0], [0.0, 11.316, 0.0], [0.0, 0.0, 11.316]], "sites_fractional": [["Al", 0.3879, 0.3044, 0.1382], ["Al", 0.8886, 0.7608, 0.6351], ["O", 0.8159, 0.2792, 0.7843], ["Al", 0.2521, 0.5112, 0.4246], ["N", 0.0296, 0.1646, 0.3506], ["N", 0.0639, 0.2663, 0.8286], ["N", 0.7948, 0.0306, 0.7658], ["Al", 0.6145, 0.8507, 0.527], ["Ti", 0.8247, 0.8446, 0.4094], ["N", 0.3336, 0.6512, 0.701], ["Al", 0.3966, 0.7026, 0.0067], ["N", 0.1455, 0.4331, 0.986], ["Al", 0.5613, 0.1539, 0.5037], ["N", 0.3995, 0.493, 0.501], ["N", 0.9207, 0.1458, 0.6114], ["N", 0.5266, 0.488, 0.703], ["Al", 0.1109, 0.3326, 0.5656], ["Ti", 0.3603, 0.4905, 0.6766], ["N", 0.9791, 0.8803, 0.0236], ["Ti", 0.2062, 0.6813, 0.8007], ["O", 0.4131, 0.9334, 0.2946], ["O", 0.8682, 0.5071, 0.828], ["O", 0.505, 0.8596, 0.7005], ["O", 0.3214, 0.6083, 0.324], ["Ti", 0.9524, 0.1537, 0.7866], ["Ti", 0.846, 0.4041, 0.1998], ["O", 0.3947, 0.0464, 0.0873], ["O", 0.3232, 0.4264, 0.835], ["Al", 0.9364, 0.6403, 0.8761], ["O", 0.6786, 0.1722, 0.9959], ["O", 0.9083, 0.1026, 0.959], ["Al", 0.2495, 0.7125, 0.2344], ["Al", 0.949, 0.5073, 0.6933], ["O", 0.579, 0.0006, 0.5558], ["O", 0.5117, 0.7284, 0.5225], ["Al", 0.0752, 0.5404, 0.0843], ["O", 0.5913, 0.6923, 0.8032], ["N", 0.8847, 0.3336, 0.039], ["Al", 0.2444, 0.1168, 0.0829], ["Al", 0.033, 0.472, 0.358], ["O", 0.6631, 0.444, 0.9361], ["O", 0.1972, 0.4163, 0.6625], ["O", 0.3749, 0.2451, 0.9969], ["Al", 0.8203, 0.2854, 0.6249], ["O", 0.8831, 0.4467, 0.3809], ["Al", 0.7953, 0.5355, 0.4775], ["O", 0.1934, 0.8305, 0.8167], ["Al", 0.4622, 0.0161, 0.6841], ["O", 0.2597, 0.0612, 0.9206], ["O", 0.427, 0.1486, 0.5879], ["N", 0.9014, 0.7726, 0.7953], ["N", 0.6653, 0.8546, 0.3673], ["Ti", 0.5825, 0.8607, 0.8608], ["Al", 0.0686, 0.7558, 0.4032], ["O", 0.4704, 0.8357, 0.9742], ["Al", 0.4408, 0.9063, 0.1261], ["O", 0.5645, 0.3037, 0.441], ["O", 0.0387, 0.0065, 0.7919], ["O", 0.5339, 0.3303, 0.1909], ["Al", 0.4144, 0.1052, 0.9401], ["Al", 0.1949, 0.9853, 0.8029], ["Al", 0.5689, 0.9659, 0.3054], ["O", 0.6979, 0.1845, 0.5819], ["Al", 0.6827, 0.0747, 0.8797], ["N", 0.5255, 0.0439, 0.8353], ["Al", 0.3144, 0.4824, 0.9818], ["Al", 0.486, 0.7044, 0.6807], ["O", 0.1649, 0.9828, 0.4812], ["O", 0.958, 0.631, 0.0273], ["O", 0.7415, 0.4151, 0.5766], ["O", 0.2053, 0.8107, 0.3465], ["N", 0.7691, 0.8512, 0.5752], ["O", 0.8062, 0.6668, 0.3833], ["O", 0.8763, 0.6061, 0.5984], ["N", 0.778, 0.2532, 0.2503], ["O", 0.2982, 0.0084, 0.6852], ["N", 0.5411, 0.6272, 0.2393], ["O", 0.5952, 0.9332, 0.1552], ["O", 0.2659, 0.2344, 0.1998], ["O", 0.1477, 0.1846, 0.577], ["Ti", 0.9955, 0.0286, 0.0856], ["Al", 0.2752, 0.0985, 0.5535], ["N", 0.727, 0.5144, 0.1749], ["Ti", 0.8976, 0.9163, 0.8709], ["Ti", 0.4783, 0.6161, 0.3983], ["Ti", 0.5749, 0.4311, 0.5481], ["O", 0.1065, 0.5997, 0.4198], ["O", 0.3497, 0.7746, 0.1365], ["Ti", 0.5517, 0.4993, 0.1236], ["Ti", 0.7815, 0.038, 0.6061], ["O", 0.1207, 0.6704, 0.1623], ["O", 0.2638, 0.6399, 0.9504], ["O", 0.3614, 0.4558, 0.1298], ["O", 0.7922, 0.7701, 0.1481], ["O", 0.0637, 0.5897, 0.7756], ["O", 0.0143, 0.4605, 0.2043], ["O", 0.0954, 0.1697, 0.065], ["O", 0.9674, 0.3804, 0.6085], ["O", 0.2906, 0.1291, 0.3938], ["Al", 0.0437, 0.2981, 0.9921], ["Al", 0.8053, 0.1871, 0.0779], ["O", 0.8629, 0.0182, 0.4253], ["N", 0.7183, 0.9126, 0.9411], ["Ti", 0.0267, 0.079, 0.4904], ["N", 0.8467, 0.0396, 0.1674], ["Al", 0.9652, 0.7583, 0.135], ["O", 0.5851, 0.1128, 0.347], ["Al", 0.7996, 0.3826, 0.9028], ["Al", 0.1819, 0.2325, 0.3318], ["Al", 0.6215, 0.2586, 0.2969], ["Al", 0.5751, 0.5394, 0.8554], ["N", 0.48, 0.5689, 0.9856], ["N", 0.1581, 0.3773, 0.4103], ["O", 0.6289, 0.5441, 0.4451], ["O", 0.9876, 0.8069, 0.5228], ["O", 0.9692, 0.8041, 0.2908], ["Al", 0.744, 0.9162, 0.1037], ["Ti", 0.2526, 0.9748, 0.3287], ["O", 0.1796, 0.0039, 0.1895], ["Al", 0.171, 0.3853, 0.8217], ["Al", 0.8741, 0.1265, 0.3053], ["Ti", 0.7087, 0.6639, 0.2482]]}, "structure_after_r2scan": {"lattice_angstrom": [[11.061, 0.002, 0.01], [0.002, 11.551, -0.18], [0.01, -0.18, 11.297]], "sites_fractional": [["Al", 0.3888, 0.3061, 0.1339], ["Al", 0.8862, 0.7602, 0.6356], ["O", 0.8142, 0.2812, 0.7885], ["Al", 0.2541, 0.512, 0.4251], ["N", 0.0279, 0.1666, 0.3528], ["N", 0.0708, 0.2585, 0.8324], ["N", 0.7926, 0.0316, 0.7658], ["Al", 0.6105, 0.8507, 0.5312], ["Ti", 0.8261, 0.8449, 0.4112], ["N", 0.3343, 0.6472, 0.704], ["Al", 0.3949, 0.7091, 0.0032], ["N", 0.146, 0.4355, 0.9828], ["Al", 0.5591, 0.1542, 0.5031], ["N", 0.4005, 0.4911, 0.5025], ["N", 0.9188, 0.1479, 0.6151], ["N", 0.5314, 0.4846, 0.7028], ["Al", 0.1114, 0.3361, 0.5662], ["Ti", 0.3625, 0.4885, 0.6779], ["N", 0.9814, 0.8834, 0.0231], ["Ti", 0.2015, 0.6818, 0.7993], ["O", 0.4116, 0.9371, 0.2956], ["O", 0.8584, 0.5101, 0.8302], ["O", 0.5096, 0.8587, 0.691], ["O", 0.3237, 0.6048, 0.3239], ["Ti", 0.9529, 0.1536, 0.7899], ["Ti", 0.8465, 0.4022, 0.1997], ["O", 0.3964, 0.0445, 0.0887], ["O", 0.3334, 0.4239, 0.8372], ["Al", 0.9296, 0.6438, 0.8759], ["O", 0.6731, 0.1704, 0.9995], ["O", 0.908, 0.1017, 0.961], ["Al", 0.256, 0.7116, 0.2379], ["Al", 0.9392, 0.5091, 0.6934], ["O", 0.578, 0.0019, 0.5527], ["O", 0.5148, 0.7224, 0.5201], ["Al", 0.0741, 0.5434, 0.0825], ["O", 0.5904, 0.6933, 0.8005], ["N", 0.8838, 0.332, 0.0385], ["Al", 0.247, 0.1211, 0.0848], ["Al", 0.0352, 0.4726, 0.356], ["O", 0.656, 0.4458, 0.9435], ["O", 0.1988, 0.4144, 0.669], ["O", 0.3649, 0.233, 0.9985], ["Al", 0.8182, 0.286, 0.6292], ["O", 0.8833, 0.447, 0.3786], ["Al", 0.7941, 0.5349, 0.4753], ["O", 0.1948, 0.8294, 0.8117], ["Al", 0.4621, 0.0153, 0.6811], ["O", 0.2555, 0.0514, 0.9229], ["O", 0.4256, 0.1487, 0.5919], ["N", 0.8944, 0.7738, 0.7977], ["N", 0.6648, 0.8527, 0.3699], ["Ti", 0.5834, 0.8616, 0.8574], ["Al", 0.071, 0.7536, 0.4031], ["O", 0.4668, 0.8395, 0.9695], ["Al", 0.4407, 0.9078, 0.1268], ["O", 0.5584, 0.2987, 0.4398], ["O", 0.0355, 0.0043, 0.7864], ["O", 0.5361, 0.3317, 0.1901], ["Al", 0.4119, 0.0962, 0.9409], ["Al", 0.193, 0.9805, 0.8], ["Al", 0.5713, 0.9643, 0.3087], ["O", 0.6939, 0.1862, 0.5859], ["Al", 0.681, 0.0731, 0.8825], ["N", 0.5239, 0.0379, 0.8336], ["Al", 0.3156, 0.4918, 0.9788], ["Al", 0.4857, 0.7053, 0.6773], ["O", 0.1608, 0.9862, 0.4811], ["O", 0.9591, 0.6358, 0.0255], ["O", 0.7438, 0.4129, 0.5748], ["O", 0.209, 0.8118, 0.3487], ["N", 0.769, 0.8542, 0.5774], ["O", 0.8055, 0.6655, 0.3817], ["O", 0.8686, 0.607, 0.5997], ["N", 0.7786, 0.2528, 0.2484], ["O", 0.2957, 0.0064, 0.6811], ["N", 0.5459, 0.6238, 0.2389], ["O", 0.5971, 0.9291, 0.1581], ["O", 0.2711, 0.2376, 0.2057], ["O", 0.1484, 0.1908, 0.5739], ["Ti", 0.9986, 0.0307, 0.0876], ["Al", 0.2739, 0.0993, 0.5545], ["N", 0.7338, 0.5152, 0.1704], ["Ti", 0.8979, 0.9172, 0.8698], ["Ti", 0.485, 0.6104, 0.3953], ["Ti", 0.5743, 0.4269, 0.5463], ["O", 0.1077, 0.6001, 0.4182], ["O", 0.3545, 0.7753, 0.1394], ["Ti", 0.556, 0.4981, 0.1141], ["Ti", 0.7777, 0.0399, 0.6076], ["O", 0.1237, 0.6711, 0.1635], ["O", 0.2594, 0.6433, 0.9494], ["O", 0.3693, 0.4541, 0.1194], ["O", 0.795, 0.7727, 0.1453], ["O", 0.0549, 0.596, 0.7715], ["O", 0.0164, 0.4632, 0.2016], ["O", 0.0956, 0.1753, 0.0708], ["O", 0.9661, 0.3804, 0.6142], ["O", 0.2906, 0.1263, 0.3943], ["Al", 0.0471, 0.2989, 0.9949], ["Al", 0.805, 0.1867, 0.078], ["O", 0.8621, 0.0184, 0.4254], ["N", 0.7183, 0.915, 0.9411], ["Ti", 0.0243, 0.0848, 0.4904], ["N", 0.8465, 0.04, 0.1681], ["Al", 0.9702, 0.7625, 0.1338], ["O", 0.5907, 0.1107, 0.3464], ["Al", 0.7971, 0.3851, 0.9067], ["Al", 0.184, 0.233, 0.336], ["Al", 0.6184, 0.2551, 0.2949], ["Al", 0.5764, 0.5431, 0.8546], ["N", 0.4811, 0.5789, 0.9853], ["N", 0.1588, 0.3792, 0.4123], ["O", 0.6312, 0.535, 0.4431], ["O", 0.9886, 0.8013, 0.5247], ["O", 0.971, 0.8047, 0.2923], ["Al", 0.7473, 0.9155, 0.1037], ["Ti", 0.248, 0.9762, 0.3275], ["O", 0.1749, 0.0067, 0.1871], ["Al", 0.1796, 0.3761, 0.8246], ["Al", 0.8702, 0.1273, 0.3069], ["Ti", 0.7152, 0.6646, 0.2432]]}, "run_times": ["r²SCAN and HSE06 on the channel's crystal in our DFT code (4 atoms): 11 s on 16 vCPUs (Intel Xeon).", "melt, quench and vibrations of the glass with PET-MAD, 6 runs (122 atoms): 1,726 to 3,180 s each on 4 vCPUs (AMD EPYC).", "r²SCAN relaxation of the glass in our DFT code, 6 runs (122 atoms): 132 to 579 s each on 16 vCPUs (AMD EPYC, Intel Xeon).", "levels of the glass in our DFT code, once with HSE06 and twice with dielectric-dependent PBE0, 6 runs (122 atoms): 209 to 655 s each on 16 vCPUs (AMD EPYC, Intel Xeon).", "melt and quench of the insulator on the channel with PET-MAD, 10 runs (305 atoms): 1,195 to 13,867 s each on 16 vCPUs (AMD EPYC, Intel Xeon).", "r²SCAN relaxation of the stack in our DFT code, 10 runs (395 atoms): 395 to 746 s each on 16 vCPUs (AMD EPYC, Intel Xeon)."]}